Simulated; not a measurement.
{"formula": "Sr2AmTaO6", "space_group": "P2_1/c", "property": "Bader charges", "method": {"name": "r²SCAN, with Bader's analysis of the density", "program": "our DFT code", "known_error": "In our tests on over 100 crystals, our DFT code's and VASP's mean charges of an element differed by 0.01 e in the median, and by about 0.3 e at most, in perchlorates, where our DFT code's match a calculation with all the electrons."}, "notes": ["A Bader charge is not an oxidation state: in a salt it's usually smaller, and in an alloy it also counts how the atoms share the space.", "Our own script averages the atoms' charges, and gives any maximum of the density on a bond between two like atoms of a non-metal or metalloid to those atoms.", "The values leave out spin–orbit coupling.", "The remaining notes are on the crystal's structure and ground state.", "Rough estimates, from structures that learned potentials relaxed, put some other structures of this formula higher, and DFT didn't calculate them.", "Nearly all the compounds of Am from which the hull is built are copies of like elements' compounds, so a missing competing phase is likelier than usual.", "A partly filled 5f shell has several states in r²SCAN, and a calculation can end in one that is up to 0.1 eV per atom above the lowest, with another gap and another ranking of the magnetic orders. In our tests against measurement, r²SCAN bound trivalent americium too weakly, by about 0.8 eV for each Am atom, and tetravalent by 0.4. So it can make americium divalent where it really isn't.", "The ground state's moments on americium are the spins alone, without the orbital moments that spin–orbit coupling brings. In trivalent americium, the usual kind, the orbital moment cancels the spin, so americium may really have no moment.", "r²SCAN puts the filled 5f levels of americium too high and the empty ones too low, so the real gap may be much wider than r²SCAN's, as it was by 1.5 to 2 eV in our tests of three dioxides.", "The ground state's two gaps alone don't show whether spin–orbit coupling has inverted the bands.", "With spin–orbit coupling a gap in r²SCAN is usually too narrow, unless the bands are inverted, so it needn't be nearer the real one than the gap without.", "r²SCAN can choose the wrong magnetic order, or give one to a crystal that really has none."], "caution": "The crystal's structure or ground state is in some doubt; see the notes after the results.", "values": {"mean_charges_e": {"Sr": 1.61, "Am": 2.05, "Ta": 2.99, "O": -1.38}, "mean_basin_volumes_Å3": {"Sr": 16.7, "Am": 17.4, "Ta": 9.0, "O": 14.4}}, "structure": {"cell": {"a": 5.879, "b": 5.986, "c": 10.159, "beta": 125.04}, "sites": [["Sr", "4e", 0.2593, 0.0419, 0.7485], ["Am", "2a", 0, 0, 0], ["Ta", "2d", 0.5, 0, 0.5], ["O", "4e", 0.1772, 0.0383, 0.2704], ["O", "4e", 0.2718, 0.6911, 0.0436], ["O", "4e", 0.3718, 0.2292, 0.0567]], "relaxed_in": "r²SCAN", "starting_structure": "a guess, made by putting other elements into another crystal's structure, with its cell estimated from like compounds, by learned potentials and a fit to DFT's volumes"}, "ground_state": {"method": "r²SCAN", "program": "our DFT code", "energy_above_hull_meV_per_atom": 4, "magnetic_order": "ferromagnetic", "kind_of_order_is_decided_in_this_method": false}, "notes_on_the_results": {"notes": ["The remaining notes are on the crystal's structure and ground state.", "The magnetic order is undecided, since the lowest states are too close to rank with confidence.", "The gap depends on the order: in r²SCAN and on the same k-points, another state, with opposed spins and no net moment, has a gap that is 0.07 eV wider."]}, "run_times": {"this_property": ["Our DFT code, r²SCAN single point with Bader charges (20 atoms, 140 k-points, spin-polarised): 59 s on 16 vCPUs (Intel Xeon)."]}}